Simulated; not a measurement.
{"formula": "BaCaO2", "space_group": "Pnma", "property": "point defect", "of": {"defect": "Li on Ca's site"}, "method": {"name": "HSE06 supercell at one k-point, with the atoms held where r²SCAN left them after a search in PBEsol, and corrected for its size", "program": "VASP 6.6.1, with our DFT code for the band gap and the permittivities, and pydefect 0.10.1 for the correction", "known_error": "Only two deep acceptors' levels were checked, which were 0.06 and 0.13 eV deeper than measured; it binds localised holes less deeply than our study in r²SCAN, by up to 2 eV in the widest gaps."}, "notes": ["Charges from +1 to −1 were calculated, in a supercell of 64 atoms whose images lie 9.7 Å apart. There, at one mean-value k-point, away from Γ, VASP relaxed eleven defect structures with PBEsol, and then, with r²SCAN, the best at each charge that the defect held. A relaxation stops, often at its first step in the second functional, once it is predicted to gain under 4 meV more in the first or 8 meV in the second, and that gain is counted. One that runs out of steps may have up to 50 meV left. The size correction (after Kumagai and Oba) uses a static permittivity of 15.0 to 18.8 by axis.", "This Li has no valence electron left to give once the defect's charge is −1, so at +1 the further holes are on the host's atoms. Only the nearest neighbours are listed, so longer bonds may be left out.", "The remaining notes are on the crystal's structure and ground state.", "The gap in r²SCAN is typically 20 to 30% too narrow, by our tests."], "caution": "Some of these results are doubtful; see the notes after them.", "structure": {"cell": {"a": 6.256, "b": 3.713, "c": 12.127}, "sites": [["Ba", "4c", 0.0896, 0.25, 0.1421], ["Ca", "4c", 0.413, 0.25, 0.8926], ["O", "4c", 0.1561, 0.25, 0.752], ["O", "4c", 0.2158, 0.25, 0.4817]], "relaxed_in": "r²SCAN", "starting_structure": "a calculated one from the Materials Project"}, "values": {"host_band_gap_eV": 4.27, "stable_charges": [1, 0, -1], "further_charges_may_be_stable": true, "transition_levels": [{"charges": "+1/0", "above_valence_band_eV": 0.43, "below_conduction_band_eV": 3.84}, {"charges": "0/-1", "above_valence_band_eV": 0.58, "below_conduction_band_eV": 3.69}]}, "ground_state": {"method": "r²SCAN", "program": "our DFT code", "energy_above_hull_meV_per_atom": 59, "magnetic_order": "none"}, "notes_on_the_results": {"notes": ["VASP then ran HSE06 on three of the defect's structures and on the perfect cell, with the atoms held. Those are the states that were stable in r²SCAN or might become so, and the hybrid hasn't tested any other charge. The valence-band top is the perfect cell's highest level, moved by r²SCAN's step from its k-point to the true top, and the gap of 4.3 eV is HSE06's by our DFT code.", "As the Fermi level rises through the gap, the defect's charge goes from +1 to 0, then −1. (+1/0) lies 0.43 eV above the valence-band top and 3.84 eV below the conduction-band bottom. (0/−1) lies 0.58 eV above the valence-band top and 3.69 eV below the conduction-band bottom.", "Counting from the valence-band top, the study from r²SCAN's energies, in the same gap, has (0/−1) at 0.86 eV. That study's energy at a charge of 0 isn't plain r²SCAN's, whose self-interaction tends to spread a carrier. The trapped hole's energy is taken from its orbital, as calculated in the same structure without that carrier.", "At a charge of −1, it has 3 O at 2.13 Å, where Ca had 5 O at 2.29 to 2.43 Å (of which 2 O are now 2.67 to 2.94 Å away), and lies 0.4 Å off the site. At a charge of 0, with one unpaired electron and 63% of the atoms' spin on one O, it has 3 O at 2.10 Å, where Ca had 5 O at 2.29 to 2.43 Å (of which 2 O are now 2.66 to 2.88 Å away), and lies 0.4 Å off the site. At a charge of +1, it has 5 O at 1.95 to 2.36 Å, where Ca had 5 O at 2.29 to 2.43 Å, and lies 0.4 Å off the site, and 2 O atoms have moved 0.9 to 1.0 Å towards the defect's site, and two O have formed a bond of 1.54 Å.", "At a charge of +1, HSE06 leaves a force of 0.8 eV/Å, net of any in the perfect cell, on an atom, so that state might gain up to some tenths of an eV by relaxing. With self-interaction taken out, the study in r²SCAN traps a hole 0.86 eV from the valence-band top, at a charge of 0. Methods can differ by half an eV or more on such a carrier, even on one structure.", "No starting structure put a second hole into the first one's distortion, so a state with two may lie lower than any here, which would deepen its level or add one.", "The charge 0 is stable by only 0.07 eV, which is within this method's error, so it may not be stable at all. In the study in r²SCAN, the last hole at a charge of +1 is bound hardly more deeply, if at all, than one that traps itself in the perfect crystal, which gains 0.44 eV with its self-interaction avoided. So it may belong or pass to the host, and that charge may not be stable. HSE06 often makes so wide a gap too narrow, by a few tenths of an eV or, in the widest, by over 2 eV, so levels may lie further from one edge or both than is given, and one just inside the true gap may be missed."]}, "run_times": {"this_property": ["Our DFT code, r²SCAN single point (16 atoms, 30 k-points): 11 s on 4 vCPUs (AMD EPYC).", "Our DFT code, HSE06 single point with band energies (16 atoms, 30 k-points, bands at 1 k-point): 40 s on 16 vCPUs (AMD EPYC).", "Our DFT code, r²SCAN single point with band energies (16 atoms, 64 k-points, bands at 4 k-points): 14 s on 4 vCPUs (AMD EPYC).", "Our DFT code, r²SCAN DFPT Γ-point phonons, permittivity and Born charges with their ground state (16 atoms, 30 k-points, further k-points of its own for the field's response): 34 s on 16 vCPUs (AMD EPYC).", "pydefect, finite-size charge corrections, 23 runs: 2 to 5 s each on 4 vCPUs (AMD EPYC), summing to 65 s.", "Its runs, timed or not, include those on the perfect crystal, and the semilocal search for the defect's structures."]}}